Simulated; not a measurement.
{"formula": "BaSn2", "space_group": "P-3m1", "property": "Raman spectrum", "method": {"name": "harmonic modes at Γ, from force constants by perturbation theory in r²SCAN", "program": "The DFT code, with our own scripts for the modes and their symmetries", "known_error": "In our tests on 8 metals, half of 23 measured Raman lines were met within 2.1%, but three were 13 to 15% off."}, "notes": ["The lines' areas aren't calculated.", "The k-points can move a metal's low modes far: in our tests a denser mesh raised one by half in one metal, and made a large imaginary one real in another.", "The values leave out spin–orbit coupling."], "caution": "Some of these results are doubtful; see the notes after them.", "structure": {"cell": {"a": 4.705, "c": 5.623}, "sites": [["Ba", "1a", 0, 0, 0], ["Sn", "2d", "1/3", "2/3", 0.3972]], "relaxed_in": "r²SCAN", "starting_structure": "a measured one from the Crystallography Open Database"}, "values": {"lines_allowed_by_symmetry": 2, "strongest_line_cm-1": null, "strongest_line_percent_of_area": null, "strongest_line_efficiency_1e-9_per_cm_per_sr": null, "total_efficiency_1e-9_per_cm_per_sr": null, "lines": [{"frequency_cm-1": 140, "symmetry": "A1g", "kinetic_energy_and_motion": "Sn 100%"}, {"frequency_cm-1": 156, "symmetry": "Eg", "kinetic_energy_and_motion": "Sn 100%"}], "optical_modes_by_where_symmetry_allows_them": {"Raman": "A1g + Eg", "infrared": "A2u + Eu"}}, "ground_state": {"method": "r²SCAN", "program": "dft", "energy_above_hull_meV_per_atom": 0, "magnetic_order": "none"}, "notes_on_the_results": {"notes": ["In r²SCAN the crystal has no gap, so any laser would be in resonance.", "A separate calculation of its harmonic spectrum, by frozen waves, found no imaginary mode at its own wavevectors.", "The remaining notes are on the crystal's structure and ground state.", "The ground state's bands, in r²SCAN, touch or overlap only slightly, and that functional can close a real gap."]}, "run_times": {"this_property": ["r²SCAN DFPT Γ-point phonons with their ground state (3 atoms, 2,304 k-points): 2.8 min on 16 vCPUs (AMD EPYC)."]}}